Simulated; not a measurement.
{"formula": "Ba2CuAu3Sn4", "space_group": "P-4m2", "property": "electric field gradients and quadrupole couplings", "method": {"name": "r²SCAN", "program": "dft", "known_error": "These runs use's own PAW data, which differ from the ground state's."}, "notes": ["The gradients are for atoms at rest. Vzz is the tensor's principal value of largest size. A coupling is the size of eQVzz/h, for the isotope's tabulated quadrupole moment Q (Stone, IAEA, INDC(NDS)-0833, 2021). A site's number counts its element's sites in the structure's order.", "Spin–orbit coupling is left out, which can move the gradients at and beside Au and Sn. In our tests it moved some heavy elements' by next to nothing, and Bi's in Bi₂Se₃ by over half."], "caution": "Some of these results are doubtful; see the notes after them.", "structure": {"cell": {"a": 4.772, "c": 11.287}, "sites": [["Ba", "2g", 0, 0.5, 0.2407], ["Cu", "1a", 0, 0, 0], ["Au", "1b", 0.5, 0.5, 0], ["Au", "2g", 0, 0.5, 0.6354], ["Sn", "1c", 0.5, 0.5, 0.5], ["Sn", "1d", 0, 0, 0.5], ["Sn", "2g", 0, 0.5, 0.8811]], "relaxed_in": "r²SCAN", "starting_structure": "a calculated one from the Alexandria database"}, "values": {"sites": {"Ba": {"Vzz_1e21_V_per_m2": 3.67, "asymmetry": 0.11, "isotope": "137Ba", "quadrupole_coupling_size_MHz": 20.9, "highest_NQR_line_MHz": 10.5}, "Cu": {"Vzz_1e21_V_per_m2": -1.13, "asymmetry": 0.0, "isotope": "63Cu", "quadrupole_coupling_size_MHz": 6.0, "highest_NQR_line_MHz": 3.0}, "Au1": {"Vzz_1e21_V_per_m2": -2.37, "asymmetry": 0.0, "Vzz_axis": "along c", "isotope": "197Au", "quadrupole_coupling_size_MHz": 31.3, "highest_NQR_line_MHz": 15.7}, "Au2": {"Vzz_1e21_V_per_m2": -4.11, "asymmetry": 0.2, "Vzz_axis": "along c (towards a neighbouring Sn)", "isotope": "197Au", "quadrupole_coupling_size_MHz": 54.4, "highest_NQR_line_MHz": 27.4}, "Sn1": {"Vzz_1e21_V_per_m2": -13.2, "asymmetry": 0.0}, "Sn2": {"Vzz_1e21_V_per_m2": -13.8, "asymmetry": 0.0}, "Sn3": {"Vzz_1e21_V_per_m2": 4.6, "asymmetry": 0.97}}}, "ground_state": {"method": "r²SCAN", "program": "dft", "energy_above_hull_meV_per_atom": 23, "magnetic_order": "none"}, "notes_on_the_results": {"notes": ["At Au1, a coarser mesh of k-points changes the gradient by 9%.", "At Au2, a coarser mesh of k-points changes the gradient by 16%.", "By Löwdin's projections in the DFT code, Au1's d orbitals hold 9.64 electrons, and dxy + dx²−y² − (dxz + dyz)/2 − dz² is 0.00, with z along the axis of Vzz; Au2's d orbitals hold 9.62 electrons, and dxy + dx²−y² − (dxz + dyz)/2 − dz² is −0.01, with z along the axis of Vzz. These counts move charge from anions to cations, so they compare only between sites with like neighbours, and to about 0.03 electron. A positive imbalance makes Vzz more positive, but uneven p orbitals, which aren't counted, often outweigh it.", "The gradient at Au1 and Au2 is less sure than the known error says. Those of linear gold(I) were 11 to 38% too small, and those of square-planar gold(III) up to 1.9 mm/s off, most of all where the measured one is near zero.", "At Ba, Cu, Sn1, Sn2 and Sn3, a coarser mesh of k-points may change the gradient by up to a quarter, or by 0.04 × 10²¹ V/m² where it is small.", "Where the asymmetry is near 1, Vzz's sign and axis say little."]}, "run_times": {"this_property": ["r²SCAN single point with electric field gradients (10 atoms, 1,440 k-points): 3.6 min on 4 vCPUs (Intel Xeon).", "r²SCAN single point with electric field gradients on a coarser k-mesh as a check (10 atoms, 726 k-points): 39 s on 4 vCPUs (Intel Xeon).", "r²SCAN single point (10 atoms, 384 k-points): 65 s on 4 vCPUs (AMD EPYC).", "Together these used 21 vCPU-minutes."]}}